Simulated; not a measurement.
{"formula": "Sr3Se2S", "space_group": "Immm", "property": "band gap under pressure", "method": {"name": "r²SCAN+rVV10, from cells of slightly less and more volume with the shape and atoms relaxed, at 0 K", "program": "dft", "known_error": "In our tests of r²SCAN on nine mostly stiff crystals without moments, the gap's dE/d ln V was on average 1.0 eV from the measured one and its dE/dP 7 meV per GPa, though a soft crystal's error per GPa can be many times that."}, "notes": ["The remaining notes are on the crystal's structure and ground state.", "The gap in r²SCAN+rVV10 is typically 20 to 30% too narrow, by our tests."], "values": {"gap_slope_with_pressure_meV_per_GPa": -43.6, "gap_slope_with_log_volume_eV": 2.13, "least_direct_gap_slope_with_log_volume_eV": 1.8, "hydrostatic_bulk_modulus_GPa": 49.0}, "structure": {"cell": {"a": 4.357, "b": 6.173, "c": 13.086}, "sites": [["Sr", "2a", 0, 0, 0], ["Sr", "4i", 0, 0, 0.3389], ["Se", "4j", 0.5, 0, 0.1677], ["S", "2d", 0.5, 0, 0.5]], "relaxed_in": "r²SCAN+rVV10", "starting_structure": "a calculated one from the Alexandria database"}, "ground_state": {"method": "r²SCAN+rVV10", "program": "dft", "energy_above_hull_meV_per_atom": 7, "band_gap_eV": 2.63, "magnetic_order": "none"}, "notes_on_the_results": {"notes": ["With 2% less and more volume (steps of 0.02 in ln V), and the shape and atoms relaxed, the pressure changes by +1.02 and −0.94 GPa, which is a bulk modulus of 49.0 GPa. Each 1% of volume changes a by 0.33%, b by 0.34% and c by 0.33%.", "The r²SCAN+rVV10 gap changes by −44 meV when squeezed and by +41 meV when stretched, so dE/d ln V is 2.13 eV and dE/dP is −43.6 meV per GPa.", "The least direct gap changes by −37 meV when squeezed and by +35 meV when stretched, so its dE/d ln V is 1.80 eV and its dE/dP is −36.8 meV per GPa."]}, "run_times": {"this_property": ["r²SCAN+rVV10 relaxation in a fixed cell, 6 runs (6 atoms, 240 k-points): from 6 s (1 step) to 9 s (3 steps) on 16 vCPUs (AMD EPYC), summing to 46 s.", "r²SCAN+rVV10 single point with band energies, 3 runs (6 atoms, 48 k-points, bands at 46 k-points): 12 to 13 s each on 4 vCPUs (AMD EPYC), summing to 37 s.", "Together these used 15 vCPU-minutes."]}}